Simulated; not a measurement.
{"formula": "Sr2CuAu2", "space_group": "Immm", "property": "Mössbauer parameters", "of": {"nucleus": "197Au"}, "method": {"name": "r²SCAN", "program": "dft", "known_error": "Those of linear gold(I) were 11 to 38% too small, and those of square-planar gold(III) up to 1.9 mm/s off, most of all where the measured one is near zero."}, "notes": ["Spin–orbit coupling is left out, which can move the gradients at and beside Au. In our tests it moved some heavy elements' by next to nothing, and Bi's in Bi₂Se₃ by over half.", "The line was fitted to shifts from −1.47 to +2.45 mm/s, so one outside that range may be further off."], "structure": {"cell": {"a": 4.309, "b": 6.373, "c": 9.239}, "sites": [["Sr", "4i", 0, 0, 0.3033], ["Cu", "2b", 0, 0.5, 0.5], ["Au", "4g", 0, 0.2442, 0]], "relaxed_in": "r²SCAN", "starting_structure": "a calculated one from the Open Quantum Materials Database"}, "values": {"sites": {"Au": {"isomer_shift_mm_per_s": null, "quadrupole_splitting_mm_per_s": 2.78, "Vzz_1e21_V_per_m2": 26.1, "asymmetry": 0.15, "Vzz_axis": "along c"}}}, "ground_state": {"method": "r²SCAN", "program": "dft", "energy_above_hull_meV_per_atom": 113, "magnetic_order": "none"}, "notes_on_the_results": {"notes": ["The parameters are for atoms at rest. Velocities are for the γ ray of 77.3 keV. The splitting has the sign of eQVzz, for the ground level's tabulated quadrupole moment Q of +547 mb (Stone, IAEA, INDC(NDS)-0833, 2021).", "At Au the isomer shift comes out as +6.11 mm/s.", "By Löwdin's projections in the DFT code, Au's d orbitals hold 9.70 electrons, and dxy + dx²−y² − (dxz + dyz)/2 − dz² is +0.02, with z along the axis of Vzz. These counts move charge from anions to cations, so they compare only between sites with like neighbours, and to about 0.03 electron. A positive imbalance makes Vzz more positive, but uneven p orbitals, which aren't counted, often outweigh it.", "The isomer shift is against a source in Pt, from the density at the nucleus by a straight line that is fitted to the measured shifts of 12 sites. It misses those by nearly a fifth of their range, so the shift isn't given as a value."]}, "run_times": {"this_property": ["r²SCAN single point with electric field gradients (5 atoms, 3,200 k-points): 2.0 min on 4 vCPUs (Intel Xeon).", "r²SCAN single point with electric field gradients on a coarser k-mesh as a check (5 atoms, 1,536 k-points): 20 s on 4 vCPUs (Intel Xeon).", "r²SCAN single point (5 atoms, 768 k-points): 41 s on 4 vCPUs (Intel Xeon).", "Together these used 12 vCPU-minutes."]}}